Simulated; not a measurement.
{"formula": "YNb2O6", "space_group": "C2/m", "property": "plasma frequency and Fermi velocity", "method": {"name": "r²SCAN", "program": "The DFT code and BoltzTraP2 26.3.1", "known_error": "In our tests on 28 metals, its plasma frequencies missed the measured ones by 13% in the median and were mostly too high, most of all in the magnets Fe and FeSn, at 1.7 and 2.6 times the measured."}, "notes": ["BoltzTraP2 interpolated the bands from 659 irreducible k-points. The sums over the Fermi surface are at 300 K, without spin–orbit coupling. The plasma frequency is Drude's, unscreened. All electrons are taken to have one mean free path λ, which isn't calculated. Correlations that make electrons heavier are left out.", "These are the figures of the magnetic order that is given, and can change much with that order.", "The remaining notes are on the crystal's structure and ground state.", "Without a U, r²SCAN can turn an insulating oxide or halide with moments into a metal.", "r²SCAN can give a metal moments that are too large, or that the real one lacks, and can choose the wrong order."], "caution": "Some of these results are doubtful; see the notes after them.", "values": {"plasma_frequency_eV": 1.47, "rms_fermi_velocity_1e5_m_per_s": 2.62, "resistivity_times_mean_free_path_1e-16_ohm_m2": 61.6, "lowest_plasma_frequency_eV": 0.09, "highest_plasma_frequency_eV": 2.54, "resistivity_times_mean_free_path_along_best_axis_1e-16_ohm_m2": 20.6, "resistivity_times_mean_free_path_along_worst_axis_1e-16_ohm_m2": null}, "structure": {"cell": {"a": 10.153, "b": 3.832, "c": 7.079, "beta": 117.36}, "sites": [["Y", "2a", 0, 0, 0], ["Nb", "4i", 0.1795, 0, 0.6255], ["O", "4i", 0.022, 0, 0.6945], ["O", "4i", 0.2826, 0, 0.4106], ["O", "4i", 0.3519, 0, 0.8945]], "relaxed_in": "r²SCAN", "starting_structure": "a calculated one from the Alexandria database"}, "ground_state": {"method": "r²SCAN", "program": "dft", "energy_above_hull_meV_per_atom": 98, "magnetic_order": "antiferromagnetic"}, "notes_on_the_results": {"notes": ["The plasma frequency is 2.54 eV along b, 0.13 at 13° from the normal to the bc plane and 0.09 at 13° from c, with a root mean square of 1.47. On their own k-mesh, these sums have 0.16 states per eV and atom at the Fermi level.", "The resistivity times λ is 20.6 × 10⁻¹⁶ Ω m² along b, 5400 at 13° from a and 13000 at 13° from the normal to the ab plane, with a harmonic mean of 61.6. A product of over 999 isn't given as a value, since it is only rough, and the k-mesh's noise can make it far too low.", "A plasma frequency under 0.2 eV may be mostly the k-mesh's noise.", "Its free electrons move almost only along one direction. Such a metal often opens a gap by a Peierls distortion, which needs a larger cell or less symmetry than the relaxation allows.", "In this method it has few carriers, whose number rests on a slight overlap of the bands, so these figures are only rough."]}, "run_times": {"this_property": ["r²SCAN single point with band energies, 5 runs (18 atoms, 480 k-points, spin-polarised): from 37 s (bands at 262 k-points) to 63 s (bands at 659 k-points) on 16 vCPUs (AMD EPYC), summing to 3.6 min.", "BoltzTraP2, band interpolation and Boltzmann transport, 3 runs (18 atoms, 6 bands): from 4 s (659 irreducible k-points) to 5 s (262 irreducible k-points) on 4 vCPUs (AMD EPYC), summing to 14 s.", "Together these used 59 vCPU-minutes."]}}